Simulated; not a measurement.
{"formula": "Sc4Sn2CN", "space_group": "P-3m1", "property": "Mössbauer parameters", "of": {"nucleus": "119Sn"}, "method": {"name": "r²SCAN", "program": "dft", "known_error": "In our tests its isomer shifts missed 27 measured ones by 0.12 mm/s on average, and its splittings were typically a quarter off, and too large for tin(II)."}, "notes": ["The parameters are for atoms at rest. Velocities are for the γ ray of 23.87 keV. The splitting has the sign of eQVzz, for the excited level's tabulated quadrupole moment Q of −132 mb (Stone, IAEA, INDC(NDS)-0833, 2021).", "The isomer shift is against CaSnO₃ or SnO₂, from the density at the nucleus by a straight line that is fitted to the measured shifts of 27 sites. How well it ranks similar crystals hasn't been tested.", "Spin–orbit coupling is left out, which can move the gradients at and beside Sn. In our tests it moved some heavy elements' by next to nothing, and Bi's in Bi₂Se₃ by over half."], "values": {"sites": {"Sn": {"isomer_shift_mm_per_s": 2.18, "quadrupole_splitting_mm_per_s": 2.9, "Vzz_1e21_V_per_m2": -34.9, "asymmetry": 0, "Vzz_axis": "along c"}}}, "structure": {"cell": {"a": 3.337, "c": 14.579}, "sites": [["Sc", "2d", "1/3", "2/3", 0.0831], ["Sc", "2d", "1/3", "2/3", 0.4191], ["Sn", "2d", "1/3", "2/3", 0.7461], ["C", "1a", 0, 0, 0], ["N", "1b", 0, 0, 0.5]], "relaxed_in": "r²SCAN", "starting_structure": "a calculated one from the Open Quantum Materials Database"}, "ground_state": {"method": "r²SCAN", "program": "dft", "energy_above_hull_meV_per_atom": 19, "magnetic_order": "none"}, "notes_on_the_results": {"notes": ["By Löwdin's projections, Sn's valence shell holds 1.52 s and 2.98 p electrons, of which the p orbital along the axis of Vzz holds 1.33 electrons, and the two across it 0.83 each on average. These counts move charge from anions to cations, so they compare only between sites with like neighbours, and to about 0.03 electron. In our tests such counts followed large changes of a gradient, but not always those of about 10%. In a few test crystals an s electron was worth about +3.6 mm/s of shift, and a p electron −0.4."]}, "run_times": {"this_property": ["r²SCAN single point with electric field gradients, 2 runs (8 atoms): 9 s (1,805 k-points) and 16 s (3,042 k-points) on 16 vCPUs (AMD EPYC).", "r²SCAN single point (8 atoms, 900 k-points): 22 s on 4 vCPUs (AMD EPYC).", "Together these used 8.1 vCPU-minutes."]}}